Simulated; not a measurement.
{"formula": "Cs(NH3)OH", "space_group": "P2_1/c", "property": "surface energy and band edges", "of": {"face": "(0 1 1)", "termination": "H, with 2 H (out of 3 H) at 0.20 Å, H (out of 3 H) at 0.43 Å and NO at 0.80 Å beneath it as cut"}, "method": {"name": "r²SCAN+rVV10 on a slab, with HSE06 for the band edges that are marked so", "program": "dft", "known_error": "In our tests on ten faces, ionisation energies were on average 0.4 eV off in HSE06 and 0.8 in r²SCAN, and up to 1.1 and 1.7 too low (MgO), and seven faces' affinities 0.3 and 0.4 eV off on average, and up to 0.9 and 1.2; the surface energy is untested."}, "notes": ["The band edges are the crystal's own, and leave out the face's states in the gap.", "The cut isn't flat, but goes round some atoms.", "The slab is bare and stoichiometric. A learned potential (PET-OMat) chose its cut and starting positions, from which r²SCAN+rVV10 relaxed it, with its middle held. A reconstruction may have been missed.", "The remaining notes are on the crystal's structure and ground state.", "The gap in r²SCAN+rVV10 is typically 20 to 30% too narrow, by our tests."], "caution": "Some of these results are doubtful; see the notes after them.", "values": {"surface_energy_J_per_m2": 0.3, "ionisation_energy_eV": 4.55, "electron_affinity_eV": -0.26, "ionisation_energy_hse06_eV": 5.31, "electron_affinity_hse06_eV": -0.55, "gap_at_face_eV": 3.85, "empty_surface_states_below_conduction_bottom_eV": 0.97, "tensile_surface_stress_averaged_over_directions_N_per_m": 0.2, "outer_atoms_move_out_from_slab_middle_A": {"H": 0.02}}, "structure": {"cell": {"a": 4.357, "b": 18.19, "c": 7.945, "beta": 90.07}, "sites": [["Cs", "4e", 0.241, 0.2162, 0.4367], ["Cs", "4e", 0.247, 0.0639, 0.8338], ["O", "4e", 0.2819, 0.0492, 0.2339], ["O", "4e", 0.2728, 0.6962, 0.7447], ["N", "4e", 0.2193, 0.6553, 0.3897], ["N", "4e", 0.245, 0.5707, 0.0065], ["H", "4e", 0.0532, 0.5624, 0.0789], ["H", "4e", 0.1316, 0.0852, 0.197], ["H", "4e", 0.2508, 0.7064, 0.3354], ["H", "4e", 0.2521, 0.6634, 0.5172], ["H", "4e", 0.256, 0.5269, 0.9254], ["H", "4e", 0.2587, 0.6585, 0.8308], ["H", "4e", 0.3876, 0.6205, 0.3462], ["H", "4e", 0.426, 0.5658, 0.0897]], "relaxed_in": "r²SCAN+rVV10", "starting_structure": "a calculated one from the Materials Project", "slab": {"atoms": 168, "thickness_A": 21.8, "surface_cell": {"a": 4.36, "b": 19.85, "gamma": 90.0}}}, "ground_state": {"method": "r²SCAN+rVV10", "program": "dft", "energy_above_hull_meV_per_atom": 0, "magnetic_order": "none"}, "notes_on_the_results": {"notes": ["The lowest of the face's empty states lies only 0.70 eV under the vacuum level, and so may reach well outside the face.", "The cut breaks 2.3 Cs–O (3.32 Å) bonds per nm², besides 11.6 Cs–N (3.45 to 3.67 Å) and 4.6 Cs–O (3.40 to 3.44 Å) contacts and 9.3 H···O (1.92 to 2.10 Å) and 2.3 H···N (2.12 Å) hydrogen bonds, for the two new faces together.", "Another cut of this face gives 0.4 J/m²."]}, "run_times": {"this_property": ["The learned potential PET-OMat, first guess at the structure, which DFT may not use (56 atoms): 19 s on 4 vCPUs (AMD EPYC).", "The learned potential PET-OMat, screening and relaxations of candidate slabs, 4 runs: from 6.5 min (at most 128 atoms, 1 face) to 38 min (at most 200 atoms, 8 faces) on 16 vCPUs (AMD EPYC), summing to 65 min.", "r²SCAN+rVV10 single point, 19 runs: from 11 s (56 atoms, 6 k-points, cell with vacuum) to 90 s (168 atoms, 10 k-points, cell with vacuum) on 16 vCPUs, summing to 11 min.", "r²SCAN+rVV10 relaxation in a fixed cell, 10 runs (cell with vacuum): from 40 s (112 atoms, 4 k-points, 8 steps) to 83 s (112 atoms, 4 k-points, 14 steps) on 16 vCPUs, summing to 9.8 min.", "r²SCAN+rVV10 single point with band energies, 7 runs: from 7 s (56 atoms, 10 k-points, bands at 1 k-point) to 2.7 min (168 atoms, 10 k-points, bands at 15 k-points, cell with vacuum) on 16 vCPUs, summing to 11 min.", "HSE06 single point with band energies (56 atoms, 10 k-points, bands at 3 k-points): 25 s on 16 vCPUs (Intel Xeon).", "HSE06 single point, 5 runs (cell with vacuum): from 41 s (56 atoms, 6 k-points) to 98 s (112 atoms, 3 k-points) on 16 vCPUs (AMD EPYC), summing to 6.5 min.", "Together these used 28 vCPU-hours.", "These runs were for 5 cuts of its faces together."]}}